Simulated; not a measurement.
{"formula": "MgAg3Sn", "space_group": "Cmcm", "property": "Bader charges", "method": {"name": "r²SCAN, with Bader's analysis of the density", "program": "our DFT code", "known_error": "In our tests on over 100 crystals, our DFT code's and VASP's mean charges of an element differed by 0.01 e in the median, and by about 0.3 e at most, in perchlorates, where our DFT code's match a calculation with all the electrons."}, "notes": ["Sites are numbered by element in the order of the structure's list, and are given only where an element's atoms differ by 0.05 e or more.", "A Bader charge is not an oxidation state: in a salt it's usually smaller, and in an alloy it also counts how the atoms share the space.", "Our own script averages the atoms' charges, and gives any maximum of the density on a bond between two like atoms of a non-metal or metalloid to those atoms.", "Electrons between the atoms, as in an electride, count as an atom's unless the density has a maximum there.", "The values leave out spin–orbit coupling.", "The remaining notes are on the crystal's structure and ground state.", "r²SCAN puts grey tin, the reference for Sn, about 0.1 eV per atom too far below white tin, the metal (against the real difference in Mehl et al., arXiv:2010.07168). So a metal's formation energy can be about 0.1 eV too high for each Sn atom, as our fit to measured intermetallics also finds, with a wide scatter. That changes its energy above the hull only where elemental Sn is a competing phase."], "structure": {"cell": {"a": 4.283, "b": 20.369, "c": 4.336}, "sites": [["Mg", "4c", 0, 0.1468, 0.25], ["Ag", "4c", 0, 0.5492, 0.25], ["Ag", "4c", 0, 0.7498, 0.25], ["Ag", "4c", 0, 0.9534, 0.25], ["Sn", "4c", 0, 0.3498, 0.25]], "relaxed_in": "r²SCAN", "starting_structure": "a calculated one from the Alexandria database"}, "values": {"mean_charges_e": {"Mg": 1.58, "Ag": -0.37, "Sn": -0.46}, "charges_of_unlike_sites_e": {"Ag1": -0.3, "Ag2": -0.54, "Ag3": -0.28}, "mean_basin_volumes_Å3": {"Mg": 6.3, "Ag": 20.8, "Sn": 25.9}}, "ground_state": {"method": "r²SCAN", "program": "our DFT code", "energy_above_hull_meV_per_atom": 44, "magnetic_order": "none"}, "run_times": {"this_property": ["Our DFT code, r²SCAN single point with Bader charges (10 atoms, 480 k-points): 34 s on 4 vCPUs (AMD EPYC)."]}}